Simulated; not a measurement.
{"formula": "TlH3Cl6", "space_group": "R3m", "property": "band gap", "method": {"name": "HSE06, without phonons or spin–orbit coupling, but for the values that name the coupling", "program": "dft", "known_error": "In our tests on 150 semiconductors to which it gave 1 to 4 eV, HSE06 missed the measured gap by 0.3 eV on average, and was up to about 1 eV too narrow in ionic ones."}, "notes": ["The change that spin–orbit coupling makes to the gap is from HSE06 made self-consistent with it.", "Coordinates of k are in the reciprocal axes of the conventional cell."], "values": {"band_gap_eV": 3.02, "gap_type": "indirect", "valence_top_at": "Γ", "conduction_bottom_at": "zone-boundary point k = (0.5, 0, 0.5)", "least_direct_gap_eV": 3.15, "least_direct_gap_at": "zone-boundary point k = (0, 1, 0.5)", "band_gap_with_spin_orbit_eV": 3.01, "least_direct_gap_with_spin_orbit_eV": 3.17}, "structure": {"cell": {"a": 15.97, "c": 3.551}, "sites": [["Tl", "3a", 0, 0, 0], ["H", "9b", 0.1682, 0.8318, 0.4777], ["Cl", "9b", 0.0704, 0.9296, 0.4992], ["Cl", "9b", 0.1958, 0.8042, 0.7696]], "relaxed_in": "r²SCAN+rVV10", "starting_structure": "a calculated one from the Alexandria database"}, "ground_state": {"method": "r²SCAN+rVV10", "program": "dft", "energy_above_hull_meV_per_atom": 81, "band_gap_eV": 2.11, "band_gap_with_spin_orbit_eV": 2.11, "magnetic_order": "none"}, "run_times": {"this_property": ["HSE06 single point with band energies, 2 runs (10 atoms): 13 s (63 k-points, bands at 4 k-points) and 23 s (20 k-points, bands at 3 k-points) on 16 vCPUs.", "HSE06+SOC single point with band energies (10 atoms, 20 k-points, bands at 3 k-points): 57 s on 16 vCPUs (AMD EPYC).", "Together these used 25 vCPU-minutes."]}}